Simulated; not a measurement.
{"formula": "B3AsO6", "space_group": "C2", "property": "effective masses", "method": {"name": "r²SCAN without spin–orbit coupling or phonons, as the bare bands' conductivity masses, averaged over each edge's carriers at 300 K", "program": "The DFT code and BoltzTraP2 26.3.1", "known_error": "We have no test on bands as narrow as its holes', whose masses depend strongly on the functional, and whose real carriers often hop as small polarons, while in our tests the electrons' masses of 12 semiconductors were 8% off HSE06's."}, "notes": ["A carrier's mass is the harmonic mean over directions.", "The distance to the next band is the least at one k-point, among the states within 0.1 eV of the edge.", "Coordinates of k are in the reciprocal axes of the conventional cell.", "The remaining notes are on the crystal's structure and ground state.", "The gap in r²SCAN is typically 20 to 30% too narrow, by our tests."], "structure": {"cell": {"a": 6.969, "b": 5.096, "c": 6.286, "beta": 105.82}, "sites": [["B", "2a", 0, 0, 0], ["B", "4c", 0.2457, 0.8395, 0.797], ["As", "2b", 0, 0.2132, 0.5], ["O", "4c", 0.0913, 0.1767, 0.1933], ["O", "4c", 0.1522, 0.8361, 0.9561], ["O", "4c", 0.1929, 0.9848, 0.6058]], "relaxed_in": "r²SCAN", "starting_structure": "a calculated one from the Alexandria database"}, "values": {"electron_mass_mₑ": 1.4, "electron_masses_by_direction_mₑ": {"at 12° from c": 0.84, "at 12° from the normal to the bc plane": 1.5, "along b": 3.3}, "electron_density_of_states_mass_mₑ": 1.6, "effective_density_of_conduction_states_at_300_K_per_cm3": 4.9e+19, "conduction_bottom_at": "zone-boundary point k = (0, 0, 0.5)", "distance_to_the_next_conduction_band_eV": 1.28, "hole_mass_mₑ": 3.6, "hole_masses_by_direction_mₑ": {"at 3° from the normal to the bc plane": 2.5, "along b": 3.6, "at 3° from c": 7.0}, "hole_density_of_states_mass_mₑ": 4.1, "effective_density_of_valence_states_at_300_K_per_cm3": 2.1e+20, "valence_top_at": "zone-boundary point k = (1, 0, −0.5)", "distance_to_the_next_valence_band_eV": 0.56}, "ground_state": {"method": "r²SCAN", "program": "dft", "energy_above_hull_meV_per_atom": 8, "magnetic_order": "none"}, "run_times": {"this_property": ["r²SCAN single point with band energies, 2 runs (10 atoms, 96 k-points): 12 s (bands at 147 k-points) and 17 s (bands at 141 k-points) on 4 vCPUs (AMD EPYC).", "r²SCAN single point with band energies, 3 runs (10 atoms, 96 k-points): from 9 s to 16 s (both of those: bands at 320 k-points) on 16 vCPUs (AMD EPYC), summing to 35 s.", "BoltzTraP2, band interpolation and Boltzmann transport (10 atoms, 2 bands, 538 irreducible k-points): 7 s on 4 vCPUs (Intel Xeon).", "Together these used 12 vCPU-minutes."]}}